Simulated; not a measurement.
{"formula": "CsErTa6Cl18", "space_group": "P-31c", "property": "electric field gradients and quadrupole couplings", "method": {"name": "r²SCAN+rVV10", "program": "our DFT code", "known_error": "In our tests on 74 crystals, 83 quadrupole couplings of various elements lay typically 10% from the measured ones, and within 25% four times in five, though small ones can be far off."}, "notes": ["The gradients are for atoms at rest. Vzz is the tensor's principal value of largest size. A coupling is the size of eQVzz/h, for the isotope's tabulated quadrupole moment Q (Stone, IAEA, INDC(NDS)-0833, 2021). A site's number counts its element's sites in the structure's order.", "Spin–orbit coupling is left out, which can move the gradients at and beside Ta. In our tests it moved some heavy elements' by next to nothing, and Bi's in Bi₂Se₃ by over half.", "Any hyperfine field from the 4f moments of Er is left out.", "The remaining notes are on the crystal's structure and ground state.", "Er is calculated as trivalent, with its 4f electrons held in the core, so their moment and levels are left out. Its PAW file is pslibrary's, regenerated with an added f projector that was set by agreement with VASP.", "The gap of a halide in r²SCAN+rVV10 is typically 25 to 35% too narrow, by our tests.", "With spin–orbit coupling a gap in r²SCAN+rVV10 is usually too narrow, so it needn't be nearer the real one than the gap without.", "The ground state's values with spin–orbit coupling are our DFT code's without it, plus the changes that VASP finds in r²SCAN, since our DFT code can't add it with our PAW files that hold 4f electrons in the core."], "caution": "The crystal's structure or ground state is in some doubt; see the notes after the results.", "structure": {"cell": {"a": 9.167, "c": 17.123}, "sites": [["Cs", "2c", "1/3", "2/3", 0.25], ["Er", "2d", "2/3", "1/3", 0.25], ["Ta", "12i", 0.0395, 0.1967, 0.568], ["Cl", "12i", 0.0463, 0.237, 0.3376], ["Cl", "12i", 0.0853, 0.4504, 0.6614], ["Cl", "12i", 0.1438, 0.4241, 0.0012]], "relaxed_in": "r²SCAN+rVV10", "starting_structure": "a calculated one from the Materials Project"}, "values": {"sites": {"Cs": {"Vzz_1e21_V_per_m2": 3.77, "asymmetry": 0.0, "isotope": "133Cs", "quadrupole_coupling_size_MHz": 0.313, "highest_NQR_line_MHz": 0.067}, "Er": {"Vzz_1e21_V_per_m2": null}, "Ta": {"Vzz_1e21_V_per_m2": -9.55, "asymmetry": 0.15, "isotope": "181Ta", "quadrupole_coupling_size_MHz": 732, "highest_NQR_line_MHz": 157}, "Cl1": {"Vzz_1e21_V_per_m2": -9.68, "asymmetry": 0.67, "Vzz_axis": "at 87° to its shortest bond (to Ta)", "isotope": "35Cl", "quadrupole_coupling_size_MHz": 19.1, "highest_NQR_line_MHz": 10.3}, "Cl2": {"Vzz_1e21_V_per_m2": 9.92, "asymmetry": 0.38, "Vzz_axis": "at 31° to its shortest bond (to Er)", "isotope": "35Cl", "quadrupole_coupling_size_MHz": 19.6, "highest_NQR_line_MHz": 10.0}, "Cl3": {"Vzz_1e21_V_per_m2": -9.85, "asymmetry": 0.58, "Vzz_axis": "at 89° to its shortest bond (to Ta)", "isotope": "35Cl", "quadrupole_coupling_size_MHz": 19.5, "highest_NQR_line_MHz": 10.3}}}, "ground_state": {"method": "r²SCAN+rVV10", "program": "our DFT code", "energy_above_hull_meV_per_atom": 0, "magnetic_order_without_4f_moments": "none"}, "notes_on_the_results": {"notes": ["In 10²¹ V/m², Vzz comes out as −2.11 (asymmetry 0.00) at Er. That isn't given as a value, since the 4f electrons are frozen as a round shell, which leaves out their own gradient.", "By Löwdin's projections, Cl1's p orbital along the axis of Vzz holds 1.88 electrons, and the two across it 1.71 each on average; Cl2's p orbital along the axis of Vzz holds 1.73 electrons, and the two across it 1.88 each on average; Cl3's p orbital along the axis of Vzz holds 1.88 electrons, and the two across it 1.71 each on average. These counts move charge from anions to cations, so they compare only between sites with like neighbours, and to about 0.03 electron. In our tests an imbalance of under 0.2 electron followed the gradient poorly.", "The remaining notes are on the crystal's structure and ground state.", "The ground state's band edges weren't searched for again with spin–orbit coupling, so its gap with that may be too wide."]}, "run_times": {"this_property": ["Our DFT code, r²SCAN+rVV10 single point with electric field gradients (52 atoms, 48 k-points): 55 s on 16 vCPUs (AMD EPYC).", "Our DFT code, r²SCAN+rVV10 single point (52 atoms, 48 k-points): 59 s on 16 vCPUs (AMD EPYC).", "Together these used 30 vCPU-minutes."]}}